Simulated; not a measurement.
{"formula": "Tl2AlF5", "space_group": "Cmcm", "property": "effective masses", "method": {"name": "r²SCAN without spin–orbit coupling or phonons, as the bare bands' conductivity masses, averaged over each edge's carriers at 300 K", "program": "The DFT code and BoltzTraP2 26.3.1", "known_error": "In our tests against HSE06 with spin–orbit coupling, r²SCAN's mean masses were 8% off for the electrons of 12 semiconductors and 13% off for the holes of nine, which were mostly too light."}, "notes": ["A carrier's mass is the harmonic mean over directions.", "The distance to the next band is the least at one k-point, among the states within 0.1 eV of the edge.", "Spin–orbit coupling on its heavy atoms can change the masses markedly.", "The calculated cell is nearly 2 copies of a smaller one. That folds the bands, so the next band can be the same one, brought from another wavevector.", "The remaining notes are on the crystal's structure and ground state.", "Without spin–orbit coupling, the gap in r²SCAN of a halide of Tl or Pb is typically about 10% too narrow.", "With spin–orbit coupling a gap in r²SCAN is usually too narrow, so it needn't be nearer the real one than the gap without."], "values": {"electron_mass_mₑ": 0.75, "electron_masses_by_direction_mₑ": {"along b": 0.65, "along a": 0.65, "along c": 1.1}, "electron_density_of_states_mass_mₑ": 0.76, "effective_density_of_conduction_states_at_300_K_per_cm3": 1.7e+19, "distance_to_the_next_conduction_band_eV": 0.93, "hole_mass_mₑ": 1.1, "hole_masses_by_direction_mₑ": {"along c": 0.5, "along b": 2.5, "along a": 2.5}, "hole_density_of_states_mass_mₑ": 1.4, "effective_density_of_valence_states_at_300_K_per_cm3": 4.1e+19, "distance_to_the_next_valence_band_eV": 0.18}, "structure": {"cell": {"a": 8.831, "b": 8.832, "c": 7.456}, "sites": [["Tl", "8g", 0.2494, 0.2521, 0.25], ["Al", "4a", 0, 0, 0], ["F", "4c", 0, 0.0043, 0.25], ["F", "8e", 0.203, 0, 0], ["F", "8f", 0, 0.203, 0.5049]], "relaxed_in": "r²SCAN", "starting_structure": "a calculated one from the Materials Project"}, "ground_state": {"method": "r²SCAN", "program": "dft", "energy_above_hull_meV_per_atom": 12, "magnetic_order": "none"}, "notes_on_the_results": {"notes": ["The remaining notes are on the crystal's structure and ground state.", "The crystal's structure is within 0.1 Å of space group P4/mmm."]}, "run_times": {"this_property": ["r²SCAN single point with band energies (16 atoms, 32 k-points, bands at 42 k-points): 21 s on 4 vCPUs (AMD EPYC).", "r²SCAN single point with band energies, 4 runs (16 atoms, 32 k-points): from 13 s (bands at 320 k-points) to 17 s (bands at 258 k-points) on 16 vCPUs (AMD EPYC), summing to 59 s.", "BoltzTraP2, band interpolation and Boltzmann transport (16 atoms, 5 bands, 433 irreducible k-points): 4 s on 4 vCPUs (AMD EPYC).", "Together these used 17 vCPU-minutes."]}}